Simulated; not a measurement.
{"series": "Ions by the loss of OH from Mn(OH)X, in the gas", "what_changes": "the ligand X", "about": "These values are gathered from the members' own records, and the series may have further members that aren't given here. A pair of members is compared in the methods that have both. The methods disagree on it if two put it in opposite orders, each by more than any stated margin, and it's otherwise too close to tell if one is within that margin. Signs are counted likewise. A percentage is null where the mean size is within the margin. Agreement between methods doesn't show that they're right.", "quantities": [{"quantity": "the threshold at 0 K of dissociative attachment, with the electron on what is lost, in eV", "methods_and_checks": ["A threshold is the least energy that an electron has to bring for the parts at rest, with no barrier or resonance calculated, and a negative one means that the step gives out energy. Single points in PySCF, in a triple-zeta basis with diffuse functions (quadruple zeta for CCSD(T)), on ωB97X-D3(BJ) structures, with a shared spin–orbit shift and, unless the value is vertical, zero-point energy. A member may never have been made. Each ion has the lowest form that any start reached. Other isomers weren't searched for, and may lie lower. Thresholds of attachment aren't checked against measurements."], "members": [{"member": "e⁻ + MnCp(OH) → MnCp + OH⁻ (X = Cp)", "ωB97M-V": 2.55, "PBE0-D3(BJ)": 2.45, "r²SCAN-D4": 2.41, "B2GP-PLYP-D3(BJ)": 2.41, "CCSD(T)": 2.43}, {"member": "e⁻ + Mn(EtCp)(OH) → Mn(EtCp) + OH⁻ (X = EtCp, ethylcyclopentadienyl)", "ωB97M-V": 2.58, "PBE0-D3(BJ)": 2.48, "r²SCAN-D4": 2.44, "B2GP-PLYP-D3(BJ)": 2.43}, {"member": "e⁻ + Mn(OH)2 → Mn(OH) + OH⁻ (X = OH, hydroxo)", "ωB97M-V": 2.69, "PBE0-D3(BJ)": 2.66, "r²SCAN-D4": 2.65, "B2GP-PLYP-D3(BJ)": 2.62, "CCSD(T)": 2.65}, {"member": "e⁻ + Mn(OH)(acac) → Mn(acac) + OH⁻ (X = acac, acetylacetonato)", "ωB97M-V": 2.73, "PBE0-D3(BJ)": 2.65, "r²SCAN-D4": 2.62, "B2GP-PLYP-D3(BJ)": 2.62}, {"member": "e⁻ + Mn(OH)(hfac) → Mn(hfac) + OH⁻ (X = hfac, hexafluoroacetylacetonato)", "ωB97M-V": 2.68, "PBE0-D3(BJ)": 2.61, "r²SCAN-D4": 2.59, "B2GP-PLYP-D3(BJ)": 2.57}, {"member": "e⁻ + Mn(OH)(Me-amd) → Mn(Me-amd) + OH⁻ (X = Me-amd, N,N'-dimethylacetamidinato)", "ωB97M-V": 2.79, "PBE0-D3(BJ)": 2.71, "r²SCAN-D4": 2.69, "B2GP-PLYP-D3(BJ)": 2.68}], "agreement": {"margin": 0.05, "all methods": {"on_each_member's_sign": {"agree": 6, "disagree": 0}, "on_each_pair's_order": {"agree": 10, "disagree": 0, "too_close_to_tell": 5}}, "PBE0-D3(BJ) against ωB97M-V": {"on_each_member's_sign": {"agree": 6, "disagree": 0}, "on_each_pair's_order": {"agree": 10, "disagree": 0, "too_close_to_tell": 5}, "mean_difference": -0.0767, "mean_absolute_difference_as_percent_of_the_mean_size": 2.9, "mean_absolute_difference_in_changes_between_members_as_percent_of_their_mean_size": 26.5}, "r²SCAN-D4 against ωB97M-V": {"on_each_member's_sign": {"agree": 6, "disagree": 0}, "on_each_pair's_order": {"agree": 10, "disagree": 0, "too_close_to_tell": 5}, "mean_difference": -0.103, "mean_absolute_difference_as_percent_of_the_mean_size": 3.9, "mean_absolute_difference_in_changes_between_members_as_percent_of_their_mean_size": 39.8}, "B2GP-PLYP-D3(BJ) against ωB97M-V": {"on_each_member's_sign": {"agree": 6, "disagree": 0}, "on_each_pair's_order": {"agree": 11, "disagree": 0, "too_close_to_tell": 4}, "mean_difference": -0.115, "mean_absolute_difference_as_percent_of_the_mean_size": 4.3, "mean_absolute_difference_in_changes_between_members_as_percent_of_their_mean_size": 29.5}, "CCSD(T) against ωB97M-V": {"on_each_member's_sign": {"agree": 2, "disagree": 0}, "on_each_pair's_order": {"agree": 1, "disagree": 0}, "mean_difference": -0.08, "mean_absolute_difference_as_percent_of_the_mean_size": 3.1, "mean_absolute_difference_in_changes_between_members_as_percent_of_their_mean_size": 57.1}}}, {"quantity": "the threshold at 0 K of dissociative ionisation, in eV", "methods_and_checks": ["A threshold is the least energy that an electron has to bring for the parts at rest, with no barrier or resonance calculated, and a negative one means that the step gives out energy. Single points in PySCF, in a triple-zeta basis with diffuse functions (quadruple zeta for CCSD(T)), on ωB97X-D3(BJ) structures, with a shared spin–orbit shift and, unless the value is vertical, zero-point energy. A member may never have been made. Each ion has the lowest form that any start reached. Other isomers weren't searched for, and may lie lower. The check that follows covers only the members that are marked as within it. On 16 measured thresholds of dissociative ionisation (of halomethanes, three hydrides and three carbonyls), ωB97M-V is off by a mean of 0.25 eV (2.1%), which passes the limit of 3% that was set beforehand, as do its trends."], "members": [{"member": "e⁻ + MnCp(OH) → MnCp⁺ + OH + 2 e⁻ (X = Cp)", "ωB97M-V": 10.86, "PBE0-D3(BJ)": 10.75, "r²SCAN-D4": 10.89, "B2GP-PLYP-D3(BJ)": 10.89, "CCSD(T)": 11.02}, {"member": "e⁻ + Mn(EtCp)(OH) → Mn(EtCp)⁺ + OH + 2 e⁻ (X = EtCp, ethylcyclopentadienyl)", "ωB97M-V": 10.71, "PBE0-D3(BJ)": 10.58, "r²SCAN-D4": 10.7, "B2GP-PLYP-D3(BJ)": 10.75}, {"member": "e⁻ + Mn(OH)2 → Mn(OH)⁺ + OH + 2 e⁻ (X = OH, hydroxo)", "ωB97M-V": 11.75, "PBE0-D3(BJ)": 11.72, "r²SCAN-D4": 11.83, "B2GP-PLYP-D3(BJ)": 11.81, "CCSD(T)": 11.96}, {"member": "e⁻ + Mn(OH)(acac) → Mn(acac)⁺ + OH + 2 e⁻ (X = acac, acetylacetonato)", "ωB97M-V": 10.55, "PBE0-D3(BJ)": 10.44, "r²SCAN-D4": 10.53, "B2GP-PLYP-D3(BJ)": 10.56}, {"member": "e⁻ + Mn(OH)(hfac) → Mn(hfac)⁺ + OH + 2 e⁻ (X = hfac, hexafluoroacetylacetonato)", "ωB97M-V": 11.38, "PBE0-D3(BJ)": 11.28, "r²SCAN-D4": 11.4, "B2GP-PLYP-D3(BJ)": 11.39}, {"member": "e⁻ + Mn(OH)(Me-amd) → Mn(Me-amd)⁺ + OH + 2 e⁻ (X = Me-amd, N,N'-dimethylacetamidinato)", "ωB97M-V": 10.37, "PBE0-D3(BJ)": 10.24, "r²SCAN-D4": 10.32, "B2GP-PLYP-D3(BJ)": 10.35}], "agreement": {"margin": 0.05, "all methods": {"on_each_member's_sign": {"agree": 6, "disagree": 0}, "on_each_pair's_order": {"agree": 15, "disagree": 0}}, "PBE0-D3(BJ) against ωB97M-V": {"on_each_member's_sign": {"agree": 6, "disagree": 0}, "on_each_pair's_order": {"agree": 15, "disagree": 0}, "mean_difference": -0.102, "mean_absolute_difference_as_percent_of_the_mean_size": 0.9, "mean_absolute_difference_in_changes_between_members_as_percent_of_their_mean_size": 6.2}, "r²SCAN-D4 against ωB97M-V": {"on_each_member's_sign": {"agree": 6, "disagree": 0}, "on_each_pair's_order": {"agree": 15, "disagree": 0}, "mean_difference": 0.00833, "mean_absolute_difference_as_percent_of_the_mean_size": 0.3, "mean_absolute_difference_in_changes_between_members_as_percent_of_their_mean_size": 8.7}, "B2GP-PLYP-D3(BJ) against ωB97M-V": {"on_each_member's_sign": {"agree": 6, "disagree": 0}, "on_each_pair's_order": {"agree": 15, "disagree": 0}, "mean_difference": 0.0217, "mean_absolute_difference_as_percent_of_the_mean_size": 0.3, "mean_absolute_difference_in_changes_between_members_as_percent_of_their_mean_size": 5.3}, "CCSD(T) against ωB97M-V": {"on_each_member's_sign": {"agree": 2, "disagree": 0}, "on_each_pair's_order": {"agree": 1, "disagree": 0}, "mean_difference": 0.185, "mean_absolute_difference_as_percent_of_the_mean_size": 1.6, "mean_absolute_difference_in_changes_between_members_as_percent_of_their_mean_size": 5.6}}}, {"quantity": "the threshold at 0 K of dissociative attachment, with the electron on what remains, in eV", "methods_and_checks": ["A threshold is the least energy that an electron has to bring for the parts at rest, with no barrier or resonance calculated, and a negative one means that the step gives out energy. Single points in PySCF, in a triple-zeta basis with diffuse functions (quadruple zeta for CCSD(T)), on ωB97X-D3(BJ) structures, with a shared spin–orbit shift and, unless the value is vertical, zero-point energy. A member may never have been made. Each ion has the lowest form that any start reached. Other isomers weren't searched for, and may lie lower. Thresholds of attachment aren't checked against measurements."], "members": [{"member": "e⁻ + MnCp(OH) → MnCp⁻ + OH (X = Cp)", "ωB97M-V": 3.49, "PBE0-D3(BJ)": 3.5, "r²SCAN-D4": 3.72, "B2GP-PLYP-D3(BJ)": 3.39, "CCSD(T)": 3.57}, {"member": "e⁻ + Mn(EtCp)(OH) → Mn(EtCp)⁻ + OH (X = EtCp, ethylcyclopentadienyl)", "ωB97M-V": 3.5, "PBE0-D3(BJ)": 3.51, "r²SCAN-D4": 3.72, "B2GP-PLYP-D3(BJ)": 3.38}, {"member": "e⁻ + Mn(OH)2 → Mn(OH)⁻ + OH (X = OH, hydroxo)", "ωB97M-V": 3.29, "PBE0-D3(BJ)": 3.42, "r²SCAN-D4": 3.53, "B2GP-PLYP-D3(BJ)": 3.41, "CCSD(T)": 3.43}, {"member": "e⁻ + Mn(OH)(acac) → Mn(acac)⁻ + OH (X = acac, acetylacetonato)", "ωB97M-V": 3.86, "PBE0-D3(BJ)": 3.91, "r²SCAN-D4": 3.95, "B2GP-PLYP-D3(BJ)": 3.94}, {"member": "e⁻ + Mn(OH)(hfac) → Mn(hfac)⁻ + OH (X = hfac, hexafluoroacetylacetonato)", "note": "In ωB97M-V, Mn(hfac)⁻ is a mixture of spins (⟨S²⟩ is 9.70, against 8.75 for a pure sextet), and no energy is corrected for that.", "ωB97M-V": 2.48, "PBE0-D3(BJ)": 2.2, "r²SCAN-D4": 2.09, "B2GP-PLYP-D3(BJ)": 2.53}, {"member": "e⁻ + Mn(OH)(Me-amd) → Mn(Me-amd)⁻ + OH (X = Me-amd, N,N'-dimethylacetamidinato)", "ωB97M-V": 4.06, "PBE0-D3(BJ)": 4.08, "r²SCAN-D4": 4.09, "B2GP-PLYP-D3(BJ)": 4.15}], "agreement": {"margin": 0.05, "all methods": {"on_each_member's_sign": {"agree": 6, "disagree": 0}, "on_each_pair's_order": {"agree": 12, "disagree": 0, "too_close_to_tell": 3}}, "PBE0-D3(BJ) against ωB97M-V": {"on_each_member's_sign": {"agree": 6, "disagree": 0}, "on_each_pair's_order": {"agree": 14, "disagree": 0, "too_close_to_tell": 1}, "mean_difference": -0.01, "mean_absolute_difference_as_percent_of_the_mean_size": 2.4, "mean_absolute_difference_in_changes_between_members_as_percent_of_their_mean_size": 22.7}, "r²SCAN-D4 against ωB97M-V": {"on_each_member's_sign": {"agree": 6, "disagree": 0}, "on_each_pair's_order": {"agree": 14, "disagree": 0, "too_close_to_tell": 1}, "mean_difference": 0.07, "mean_absolute_difference_as_percent_of_the_mean_size": 5.8, "mean_absolute_difference_in_changes_between_members_as_percent_of_their_mean_size": 40.3}, "B2GP-PLYP-D3(BJ) against ωB97M-V": {"on_each_member's_sign": {"agree": 6, "disagree": 0}, "on_each_pair's_order": {"agree": 12, "disagree": 0, "too_close_to_tell": 3}, "mean_difference": 0.02, "mean_absolute_difference_as_percent_of_the_mean_size": 2.7, "mean_absolute_difference_in_changes_between_members_as_percent_of_their_mean_size": 18.7}, "CCSD(T) against ωB97M-V": {"on_each_member's_sign": {"agree": 2, "disagree": 0}, "on_each_pair's_order": {"agree": 1, "disagree": 0}, "mean_difference": 0.11, "mean_absolute_difference_as_percent_of_the_mean_size": 3.2, "mean_absolute_difference_in_changes_between_members_as_percent_of_their_mean_size": 30.0}}}]}